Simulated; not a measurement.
{"formula": "CaLaMgZn", "space_group": "P4mm", "property": "optical response and colour of a metal", "method": {"name": "r²SCAN", "program": "dft", "known_error": "In our tests on 21 metals, its reflectance near 633 nm missed the measured one by 4 percentage points in the median, but by 19 to 28 in copper, TiN and AuAl₂, and in an earlier test by 38 in VN."}, "notes": ["The spectrum is that of independent particles, without local fields or spin–orbit coupling. The free electrons' damping isn't calculated, but taken as 0.1 eV. The transitions between bands are smeared by 0.1 eV, and their lifetimes, which would smooth peaks and dips, are left out.", "A reflectance is a flat surface's at normal incidence, and the colour is that of its mirror reflection in daylight. They and ε are means over polarisations. The film is free-standing and has that mean ε, and the sunlight is AM1.5G. The sphere is far smaller than the wavelength, and a value for a range is a mean over photon energy.", "These are the figures of the magnetic order that is given, and can change much with that order. The plasma energy and colour can be far off if the moments are false. r²SCAN misplaces the f levels of La, so the transitions from or to them are unreliable.", "The lowest plasmon is taken as the first energy at which ε₁ rises through zero with an ε₂ under 2, or under 5 if that zero is sharp. The strongest peak of energy loss can lie far higher. Over 8 eV ε₁ often grazes zero, so the plasmon can be many eV wide, and another zero could have counted. Its energy hasn't been tested against measurement."], "caution": "The crystal's structure or ground state is in some doubt; see the notes after the results.", "structure": {"cell": {"a": 3.708, "c": 8.287}, "sites": [["Ca", "1a", 0, 0, 0], ["La", "1a", 0, 0, 0.4396], ["Mg", "1b", 0.5, 0.5, 0.7277], ["Zn", "1b", 0.5, 0.5, 0.2125]], "relaxed_in": "r²SCAN", "starting_structure": "a calculated one from the Alexandria database"}, "values": {"unscreened_plasma_energy_of_free_electrons_eV": 3.31, "least_unscreened_plasma_energy_over_polarisations_eV": 2.91, "polarisation_of_plasmon_and_onset": "across c", "lowest_plasmon_eV": 10.78, "interband_onset_eV": null, "reflectance_percent": {"450 nm": 61, "550 nm": 61, "633 nm": 62, "650 nm": 61}, "permittivity_at_633_nm": {"ε1": -7.6, "ε2": 17}, "interband_ε2": {"0.5 eV": 74, "0.75 eV": 62, "1 eV": 29, "1.25 eV": 25, "1.5 eV": 22, "2 eV": 16, "3 eV": 6.2, "5 eV": 3.3}, "plasmonic_quality_−ε1/ε2_at_633_nm": 0.45, "colour_CIELAB": {"L*": 83, "a*": 0, "b*": 1, "C*": 1}, "sunlight_absorbed_by_an_opaque_piece_percent": 36, "daylight_through_a_10_nm_film_percent": 29, "width_of_hyperbolic_range_eV": 0.0, "absorption_of_a_small_sphere_in_water_um2_per_um3": {"400 to 700 nm": 24, "700 to 1350 nm": 5.7}, "mean_interband_ε2_from_800_to_2500_nm": 40}, "ground_state": {"method": "r²SCAN", "program": "dft", "energy_above_hull_meV_per_atom": 35, "magnetic_order": "ferromagnetic", "kind_of_order_is_decided_in_this_method": false}, "notes_on_the_results": {"notes": ["The free electrons' plasma energy is 3.31 eV (3.5 across c and 2.9 along c). The plasmon is given for light polarised across c, where the crystal conducts best. With the transitions between bands, the lowest plasmon lies at 10.78 eV, where that polarisation's ε₁ rises through zero and ε₂, with the free electrons' part, is 0.28.", "For light polarised across c, the ε₂ of the transitions between bands is already over 1 at 0.3 eV, the lowest energy that is looked at, so no onset is given. A clear window, in which it stays under 1 just above the plasmon, is looked for only where the plasmon lies under 5 eV.", "The absorption of a small sphere of it in water has no strong, clear peak between 0.5 and 5 eV, but rises to 133 μm² per μm³ by 5 eV. The sphere's plasmon needs ε₁ near −3.5 and a small ε₂.", "The remaining notes are on the crystal's structure and ground state.", "The magnetic order is undecided, since a rougher run with opposed spins, which are slight within the atomic spheres, ended near or below parallel spins and wasn't followed up. DFT often gives a metal weak moments that the real one lacks, so this one's may not be real."]}, "run_times": {"this_property": ["r²SCAN single point with independent-particle optics (4 atoms, 1,800 k-points, 900-point k-mesh for the optics, 72 bands, k·p interpolation between the k-points, spin-polarised): 2.3 min on 4 vCPUs (AMD EPYC)."]}}